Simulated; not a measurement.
{"formula": "CaMg6", "space_group": "Pnma", "property": "Bader charges", "method": {"name": "r²SCAN, with Bader's analysis of the density", "program": "our DFT code", "known_error": "In our tests on over 100 crystals, our DFT code's and VASP's mean charges of an element differed by 0.01 e in the median, and by about 0.3 e at most, in perchlorates, where our DFT code's match a calculation with all the electrons."}, "notes": ["A Bader charge is not an oxidation state: in a salt it's usually smaller, and in an alloy it also counts how the atoms share the space.", "Our own script averages the atoms' charges, and gives any maximum of the density on a bond between two like atoms of a non-metal or metalloid to those atoms.", "Electrons between the atoms, as in an electride, count as an atom's unless the density has a maximum there."], "caution": "Some of these results are doubtful; see the notes after them.", "structure": {"cell": {"a": 9.699, "b": 5.965, "c": 12.361}, "sites": [["Ca", "4c", 0.2469, 0.25, 0.0662], ["Mg", "4c", 0.0944, 0.25, 0.5177], ["Mg", "4c", 0.191, 0.25, 0.7517], ["Mg", "4c", 0.3559, 0.25, 0.3543], ["Mg", "4c", 0.4446, 0.25, 0.5884], ["Mg", "8d", 0.0621, 0.0072, 0.308]], "relaxed_in": "r²SCAN", "starting_structure": "a calculated one from the Alexandria database"}, "values": {"mean_charges_e": {"Ca": 1.3, "Mg": null}, "mean_basin_volumes_Å3": {"Ca": 17.9, "Mg": 20.2}, "electrons_outside_the_atoms_per_formula_unit": null}, "ground_state": {"method": "r²SCAN", "program": "our DFT code", "energy_above_hull_meV_per_atom": 33, "magnetic_order": "none"}, "notes_on_the_results": {"notes": ["The density has maxima away from the nuclei, whose 3.81 electrons per formula unit belong to no atom.", "Some are so faint that a small change of the density could remove them. Mg has +0.42 e with them and about −0.22 without, so its charge is not settled.", "The basins leave out 22% of the cell, where the density is under 0.001 electrons per bohr³ or belongs to no atom."]}, "run_times": {"this_property": ["Our DFT code, r²SCAN single point with Bader charges (28 atoms, 120 k-points): 72 s on 16 vCPUs (Intel Xeon)."]}}